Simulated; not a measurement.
{"formula": "SrBiPaO2", "space_group": "I4mm", "property": "effective masses", "method": {"name": "r²SCAN without spin–orbit coupling or phonons, as the bare bands' conductivity masses, averaged over each edge's carriers at 300 K", "program": "The DFT code and BoltzTraP2 26.3.1", "known_error": "We have no test on f bands, whose masses depend strongly on the functional."}, "notes": ["A carrier's mass is the harmonic mean over directions.", "The distance to the next band is the least at one k-point, among the states within 0.1 eV of the edge.", "In reality an actinide's 5f bands are much changed by spin–orbit coupling and by correlation, which are left out, so the figures for any edge that is made of them are only a rough guide.", "Coordinates of k are in the reciprocal axes of the conventional cell.", "The remaining notes are on the crystal's structure and ground state.", "Few compounds of Pa have been made, so a missing competing phase is likelier than usual.", "Where empty 5f levels set the gap, that in r²SCAN can be far narrower than a hybrid functional's, and we haven't tested it against measurement.", "With spin–orbit coupling a gap in r²SCAN is usually too narrow, so it needn't be nearer the real one than the gap without."], "caution": "Some of these results are doubtful; see the notes after them.", "structure": {"cell": {"a": 3.977, "c": 13.321}, "sites": [["Sr", "2a", 0, 0, 0], ["Bi", "2a", 0, 0, 0.3365], ["Pa", "2a", 0, 0, 0.6889], ["O", "4b", 0, 0.5, 0.1152]], "relaxed_in": "r²SCAN", "starting_structure": "a calculated one from the Alexandria database"}, "values": {"electron_mass_mₑ": 2.9, "electron_masses_by_direction_mₑ": {"in the ab plane": 2.5, "along c": 3.9}, "electron_density_of_states_mass_mₑ": 5.5, "effective_density_of_conduction_states_at_300_K_per_cm3": 3.2e+20, "conduction_bottom_at": "zone-boundary point k = (0, 0, 1)", "distance_to_the_next_conduction_band_eV": 0.1, "hole_mass_mₑ": 0.43, "hole_masses_by_direction_mₑ": {"in the ab plane": 0.29, "along c": 8.6}, "hole_density_of_states_mass_mₑ": 2.6, "effective_density_of_valence_states_at_300_K_per_cm3": 1e+20, "valence_top_at": "Γ", "distance_to_the_next_valence_band_eV": 0.0}, "ground_state": {"method": "r²SCAN", "program": "dft", "energy_above_hull_meV_per_atom": 0, "magnetic_order": "none"}, "notes_on_the_results": {"notes": ["Two bands meet at the valence top, to within 5 meV.", "Spin–orbit coupling may invert these bands, which would make these masses false.", "The remaining notes are on the crystal's structure and ground state.", "Spin–orbit coupling takes the ground state's density of states at the Fermi level from 0.00 to 0.52 per eV per atom."]}, "run_times": {"this_property": ["r²SCAN single point with band energies, 7 runs (5 atoms, 243 k-points): from 9 s (bands at 1 k-point) to 28 s (bands at 320 k-points) on 4 vCPUs (Intel Xeon), summing to 2.5 min.", "BoltzTraP2, band interpolation and Boltzmann transport (5 atoms, 5 bands, 797 irreducible k-points): 32 s on 4 vCPUs (Intel Xeon).", "Together these used 12 vCPU-minutes."]}}